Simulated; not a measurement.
{"step": "Mo(CH2CHCH2)3(CH2CHCH)* → Mo(CH2CHCH2)3* + CH2CHCH*", "face": "Mo(110)", "about": "Part of a network of reactions for the thermal atomic layer deposition of Mo on itself. The slab was cut from the crystal at rev-vdW-DF2's lattice (a = 3.149 Å), and is 6.7 Å thick, with its lowest 50% of atoms held. In rev-vdW-DF2's tests of this slab with Cl, CO and an adatom, a finer k-mesh than the energies' moved an energy of adsorption by up to 0.03 eV (1.5%), a wider cell (where the site was the same) by 0.02 eV (0.8%), and more held layers by 0.02 eV (0.9%), where the percentages are of those energies' mean size. ", "method": "Plane-wave PAW DFT in our DFT code. rev-vdW-DF2 made the structures and vibrations, from starts that learned potentials proposed, and r²SCAN+rVV10, optB88-vdW and RPBE are single points on those structures. optB88-vdW is close kin to rev-vdW-DF2, so their agreement shows little, and RPBE has no dispersion, so it binds large fragments too weakly. A star marks what is adsorbed. Each fragment is alone in its cell on a clean face, where a film that grows is crowded and rough. Energies are electronic, with no zero-point energy unless they say so. The slab is Mo100, with its lowest 50 atoms held, in a cell of 1.75 nm² by 25 Å, with a dipole correction. Its k-mesh is 2×2 shifted for structures and 3×3 for energies, which are extrapolated from a Gaussian smearing of 0.2 eV. Each energy had a search for lower electronic states. rev-vdW-DF2's also tested for a magnet, and the other methods have spin only where it found one. Wavenumbers are with the slab held still, so by the reduced mass the stretch of a bond to one of its atoms is too low, by up to about half where that atom is much the lighter. Reactants and products are each at their lowest found, and apart, from runs that aren't among those timed here. Atoms count as bonded within 1.22 times the sum of their covalent radii plus 0.1 Å, and hollows of different stacking aren't told apart.", "search": "The learned potential PET-MAD began 32 scans, and refined the lowest, which it also tried at 24 other places. Another learned potential climbed from 32 copies of the lowest tops. A second search began from a low pose of Mo(CH2CHCH2)3(CH2CHCH)* that DFT had relaxed. DFT tried 3 of the lowest paths, and a lower one may exist. Moves between sites and conformers are taken to be faster than the step. One calculator jumped between all these structures, which is the likely cause of any warning on its trajectory's energy.", "known_errors": ["Against 15 barriers of small molecules on Ru, Rh, Ir and NiAl, derived from measurements (three are those of functionals that match molecular beams, one of them RPBE), the mean absolute error was 0.41 eV (46% of the mean size) in rev-vdW-DF2, 0.50 (55%) in r²SCAN+rVV10, 0.35 (39%) in optB88-vdW and 0.16 (18%) in RPBE. On average rev-vdW-DF2 put the 7 from the gas 0.56 eV (77%) too low, the 5 splittings on the surface 0.29 eV (31%) too low and the 3 recombinations 0.28 eV (22%) too high. In rev-vdW-DF2, 29 differences between them of over 0.2 eV (0.87 on average) were 58% off, and 86% had the right sign. So rev-vdW-DF2 missed our pass mark (0.2 eV and 25%, with differences under 50% off and 85% right in sign). RPBE met it. Trends between faces are barely tested. No measured case had a halogen, a precursor or a large ligand, or was on Mo or a silicide.", "In all 26 whole reactions that were checked against tabulated enthalpies (of metal halides, carbonyls and RuO₄), all four methods put the way from the gaseous precursor to the film too far uphill, by a mean 1.6 to 1.9 eV a molecule (47% to 57% of the mean size). Their spread doesn't show this error, and how it's shared among the steps is unknown.", "A random 162 steps were searched again on PET-MAD alone, about three times as hard and from another seed. In rev-vdW-DF2 its top was over 0.1 eV lower (about 14% of a typical barrier) in 24, and that much higher in 11. Only 10 of the lower ones were converged saddles that lead to the products, and those were at most 0.5 eV lower.", "As a test of the program alone, VASP made r²SCAN+rVV10 single points on the same structures for 1099 steps of smaller fragments without spin. Its barriers differed from our DFT code's by a mean 0.004 eV (0.6% of their mean size), and by at most 0.03."], "outcome": "On the lowest proposed path DFT couldn't converge this step's saddle, so the barrier is only an estimate, which may be too high or too low. The top is no stationary point: DFT relaxed it with its reacting coordinates held where PET-MAD's path was highest, and with springs on any other bond within the adsorbate that was about to part. ", "reaction_energy_eV": {"rev-vdW-DF2": -0.34, "r²SCAN+rVV10": -0.36, "optB88-vdW": -0.35, "RPBE": -0.66, "range": "0.32 eV, 75% of their mean size (0.02 eV without RPBE)", "signs": "agree"}, "in_rev-vdW-DF2": {"apart": {"Mo(CH2CHCH2)3(CH2CHCH)*": "Mo to 4 Mo; C to 1 Mo (×5); C to 3 Mo (×4); H to 1 Mo (×4); C to 2 Mo (×2)", "Mo(CH2CHCH2)3*": "Mo to 4 Mo; C to 3 Mo (×3); H to 1 Mo (×3); C to 1 Mo (×4); C to 2 Mo", "CH2CHCH*": "C to 3 Mo; H to 1 Mo (×2); C to 1 Mo; C to 2 Mo"}, "at_the_top": {"bonds_to_the_slab_Å": {"Mo1–Mo(s)": [2.41, 2.94, 3.01, 3.24], "C10–Mo(s)": [2.24], "C13–Mo(s)": [2.21, 2.52], "C15–Mo(s)": [2.35, 2.42, 2.46], "H17–Mo(s)": [2.05], "C18–Mo(s)": [2.24], "C21–Mo(s)": [2.28, 2.4], "C23–Mo(s)": [2.35, 2.43, 2.52], "H25–Mo(s)": [2.1], "C26–Mo(s)": [2.2, 2.24, 2.55], "C28–Mo(s)": [2.29], "C30–Mo(s)": [2.24, 2.49]}, "own_bonds_Å": {"Mo1–C2": 2.37, "Mo1–C5": 2.29, "C2–C5": 1.41, "Mo1–C7": 2.31, "C5–C7": 1.41, "Mo1–C10": 2.32, "Mo1–H12": 2.09, "C10–C13": 1.5, "C13–C15": 1.51, "C15–H17": 1.15, "Mo1–C18": 2.38, "Mo1–H19": 2.11, "C18–C21": 1.5, "C21–C23": 1.5, "C23–H25": 1.14, "C26–C28": 1.43, "C28–C30": 1.48}, "bader_charge_e": -2.8, "bader_charges_e": {"Mo1": 0.81, "C2": -0.21, "C5": -0.12, "C7": -0.23, "C10": -0.4, "C13": -0.28, "C15": -0.47, "C18": -0.38, "C21": -0.29, "C23": -0.44, "C26": -0.6, "C28": -0.14, "C30": -0.36}, "work_function_eV": {"clean": 4.84, "with_it": 3.98}, "d_band_centre_of_the_bonded_atoms_when_clean_eV": -0.2, "largest_move_of_a_slab_atom_Å": 0.2}}, "notes": ["Whatever has over nine atoms other than H is in a wider cell than the rest. Each energy is taken against its own cell's clean slab."], "run_times": ["a search for a fragment's poses with the learned potential PET-MAD (132 atoms): 1,965 s on 16 vCPUs (AMD EPYC).", "a search for a step's saddles with the learned potential PET-MAD, 2 runs (132 atoms): 3,695 to 4,719 s each on 16 vCPUs (Intel Xeon).", "rev-vdW-DF2 search for a saddle and its ends in our DFT code, with the learned potential PET-MAD choosing the steps, 4 runs (132 atoms): 686 to 11,356 s each on 16 vCPUs (AMD EPYC, Intel Xeon).", "rev-vdW-DF2 relaxation of a slab in our DFT code (100 atoms): 112 s on 16 vCPUs (AMD EPYC).", "rev-vdW-DF2 single point on a slab in our DFT code, with a search for lower electronic states, 3 runs (100 to 132 atoms): 64 to 864 s each on 16 vCPUs (AMD EPYC).", "r²SCAN+rVV10 single point on a slab in our DFT code, with a search for lower electronic states, 2 runs (100 to 132 atoms): 253 to 280 s each on 16 vCPUs (AMD EPYC).", "optB88-vdW single point on a slab in our DFT code, with a search for lower electronic states, 2 runs (100 to 132 atoms): 78 to 112 s each on 16 vCPUs (AMD EPYC).", "RPBE single point on a slab in our DFT code, with a search for lower electronic states, 2 runs (100 to 132 atoms): 63 to 155 s each on 16 vCPUs (AMD EPYC).", "searches for saddles and their ends with a learned potential, and not DFT (132 atoms): 34 s on one shared H100.", "rev-vdW-DF2 force constants of an adsorbate by finite differences in our DFT code, 6 runs (132 atoms): 1,350 to 2,215 s each on 16 vCPUs (AMD EPYC, Intel Xeon)."]}